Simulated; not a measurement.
{"formula": "Ag2ScAlSe4", "space_group": "Pmn2_1", "property": "phonon spectrum", "method": {"name": "harmonic phonons by finite displacements in r²SCAN+rVV10", "program": "The DFT code for the forces and phonopy 4.13 for the dynamical matrices, with our own scripts for the force constants, their interpolation and the sums", "known_error": "In our tests of r²SCAN on insulators without moments, the highest optical frequency at Γ, without any longitudinal shift, was typically 1.3% from the measured one (91 crystals) and the entropy at 298 K 1.2% (62), with nine in ten within about 6 and 4%, but one soft polar mode was 30% too low. Those tests had phonopy's usual interpolation, and not this one, which hasn't been tested against measurement. It's least sure for the softest sound waves, which it can make too stiff or too soft, and so for the displacements, above all in layers, chains or molecules."}, "notes": ["The force constants are from frozen waves at 8 distinct wavevectors, on a superlattice that is at least 13 Å across.", "The LO–TO splitting is from Born charges and ε∞ found by perturbation theory with r²SCAN.", "The optical frequencies at Γ are without the shift of the longitudinal modes.", "The sums over the modes are given whether or not the crystal survives to each temperature, and leave out anharmonicity and thermal expansion.", "An instability between the calculated wavevectors could be missed, as could a weak one to a uniform strain.", "The Debye temperature is that of a Debye spectrum with the same mean frequency, and can lie far from the usual one, which rests on the sound waves.", "Wavevectors q are in the reciprocal axes of the conventional cell.", "The remaining notes are on the crystal's structure and ground state.", "r²SCAN+rVV10 puts Cu's and Ag's filled d levels too high, so such a compound's gap is typically 0.6 to 1.1 eV too narrow, and can close."], "structure": {"cell": {"a": 8.208, "b": 7.263, "c": 6.866}, "sites": [["Ag", "4b", 0.2415, 0.1945, 0], ["Sc", "2a", 0, 0.3391, 0.4634], ["Al", "2a", 0, 0.6769, 0.9739], ["Se", "2a", 0, 0.3761, 0.836], ["Se", "2a", 0, 0.6629, 0.3215], ["Se", "4b", 0.2382, 0.8423, 0.876]], "relaxed_in": "r²SCAN+rVV10", "starting_structure": "a calculated one from the Alexandria database"}, "values": {"has_imaginary_modes": false, "highest_frequency_cm-1": 382, "optical_frequencies_at_gamma_cm-1": [23, 31, 33, 34, 39, 42, 43, 46, 52, 58, 59, 70, 78, 81, 87, 118, 124, 126, 127, 136, 140, 140, 144, 145, 155, 158, 166, 172, 174, 177, 179, 194, 209, 261, 266, 268, 272, 285, 293, 340, 344, 350, 350, 354, 364], "highest_longitudinal_frequency_at_gamma_cm-1": 381, "frequencies_at_zone_boundary_cm-1": {"q = (0, 1/2, 0)": [18, 24, 24, 28, 30, 30, 35, 36, 39, 49, 51, 55, 59, 63, 71, 76, 82, 87, 117, 120, 121, 127, 137, 141, 141, 142, 145, 154, 159, 164, 173, 174, 177, 179, 192, 211, 262, 263, 268, 272, 286, 300, 343, 344, 345, 353, 355, 382], "q = (0, 0, 1/2)": [20, 20, 29, 29, 30, 30, 36, 36, 43, 43, 48, 48, 54, 54, 77, 77, 91, 91, 117, 117, 124, 124, 132, 132, 141, 141, 155, 155, 168, 168, 170, 170, 181, 181, 197, 197, 271, 271, 272, 272, 292, 292, 348, 348, 355, 355, 365, 365], "q = (1/2, 1/2, 0)": [22, 22, 25, 25, 32, 32, 41, 41, 51, 51, 56, 56, 66, 66, 81, 81, 102, 102, 111, 111, 121, 121, 139, 139, 145, 145, 150, 150, 165, 165, 167, 167, 174, 174, 197, 197, 260, 260, 276, 276, 293, 293, 341, 341, 349, 349, 368, 368], "q = (1/2, 0, 0)": [22, 22, 24, 24, 32, 32, 39, 39, 44, 44, 56, 56, 70, 70, 77, 77, 97, 97, 112, 112, 125, 125, 140, 140, 142, 142, 152, 152, 165, 165, 171, 171, 173, 173, 197, 197, 260, 260, 282, 282, 292, 292, 340, 340, 355, 355, 365, 365], "q = (0, 1/2, 1/2)": [22, 22, 30, 30, 31, 31, 38, 38, 45, 45, 51, 51, 55, 55, 72, 72, 96, 96, 116, 116, 127, 127, 130, 130, 139, 139, 156, 156, 166, 166, 168, 168, 178, 178, 201, 201, 270, 270, 271, 271, 293, 293, 349, 349, 353, 353, 366, 366], "q = (1/2, 1/2, 1/2)": [23, 23, 29, 29, 35, 35, 38, 38, 44, 44, 54, 54, 65, 65, 81, 81, 108, 108, 117, 117, 126, 126, 127, 127, 149, 149, 152, 152, 163, 163, 168, 168, 177, 177, 189, 189, 267, 267, 278, 278, 291, 291, 348, 348, 354, 354, 364, 364], "q = (1/2, 0, 1/2)": [24, 24, 28, 28, 33, 33, 39, 39, 42, 42, 54, 54, 65, 65, 82, 82, 106, 106, 117, 117, 121, 121, 127, 127, 149, 149, 154, 154, 164, 164, 169, 169, 179, 179, 190, 190, 267, 267, 280, 280, 293, 293, 345, 345, 354, 354, 366, 366]}, "dispersion_cm-1": {"(ζ, 0, 0)": {"ζ = 0": [0, 0, 0, 23, 31, 33, 34, 39, 41, 43, 46, 52, 58, 59, 70, 78, 81, 87, 118, 124, 126, 127, 136, 140, 140, 144, 149, 155, 158, 166, 172, 174, 177, 179, 194, 209, 261, 266, 272, 285, 287, 293, 340, 350, 350, 354, 364, 367], "ζ = 1/4*": [13, 13, 24, 26, 32, 33, 37, 41, 44, 47, 52, 54, 61, 64, 72, 80, 80, 91, 115, 122, 126, 126, 138, 140, 140, 144, 150, 155, 160, 167, 169, 173, 174, 178, 194, 204, 260, 262, 277, 284, 289, 293, 340, 345, 354, 355, 363, 367], "ζ = 1/2": [22, 22, 24, 24, 32, 32, 39, 39, 44, 44, 56, 56, 70, 70, 77, 77, 97, 97, 112, 112, 125, 125, 140, 140, 142, 142, 152, 152, 165, 165, 171, 171, 173, 173, 197, 197, 260, 260, 282, 282, 292, 292, 340, 340, 355, 355, 365, 365]}, "(0, ζ, 0)": {"ζ = 0": [0, 0, 0, 23, 31, 33, 34, 39, 42, 43, 46, 52, 58, 59, 70, 78, 81, 91, 118, 124, 126, 128, 136, 140, 140, 144, 145, 155, 158, 167, 172, 174, 177, 179, 195, 209, 261, 266, 268, 272, 285, 302, 340, 344, 350, 351, 354, 381], "ζ = 1/4*": [12, 17, 23, 29, 30, 32, 39, 40, 41, 45, 45, 53, 54, 59, 72, 78, 80, 90, 119, 122, 125, 126, 137, 140, 142, 143, 145, 155, 158, 167, 172, 173, 178, 178, 193, 210, 261, 265, 268, 272, 286, 301, 341, 344, 349, 351, 355, 381], "ζ = 1/2": [18, 24, 24, 28, 30, 30, 35, 36, 39, 49, 51, 55, 59, 63, 71, 76, 82, 87, 117, 120, 121, 127, 137, 141, 141, 142, 145, 154, 159, 164, 173, 174, 177, 179, 192, 211, 262, 263, 268, 272, 286, 300, 343, 344, 345, 353, 355, 382]}, "(0, 0, ζ)": {"ζ = 0": [0, 0, 0, 23, 31, 33, 34, 39, 41, 43, 46, 52, 58, 59, 70, 78, 81, 87, 118, 124, 126, 127, 136, 140, 140, 144, 145, 155, 160, 166, 172, 177, 177, 179, 194, 209, 266, 268, 272, 272, 290, 293, 344, 350, 350, 351, 364, 367], "ζ = 1/4*": [13, 17, 22, 27, 30, 35, 39, 42, 42, 42, 47, 50, 56, 56, 69, 78, 78, 91, 121, 122, 124, 125, 136, 136, 138, 142, 149, 156, 166, 166, 170, 176, 177, 182, 191, 206, 269, 269, 272, 273, 291, 293, 345, 350, 353, 353, 364, 366], "ζ = 1/2": [20, 20, 29, 29, 30, 30, 36, 36, 43, 43, 48, 48, 54, 54, 77, 77, 91, 91, 117, 117, 124, 124, 132, 132, 141, 141, 155, 155, 168, 168, 170, 170, 181, 181, 197, 197, 271, 271, 272, 272, 292, 292, 348, 348, 355, 355, 365, 365]}}, "density_of_states": {"bin_width_cm-1": 20, "percent_of_modes": [1, 15, 11, 7, 3, 4, 10, 8, 12, 4, 1, 0, 0, 8, 4, 0, 0, 9, 4, 0]}, "mean_frequency_cm-1": 155, "mean_frequency_by_element_cm-1": {"Ag": 73, "Sc": 219, "Al": 306, "Se": 143}, "debye_temperature_of_the_mean_frequency_K": 298, "widest_gap_cm-1": 49, "branch_groups": [{"branches": 36, "range_cm-1": [0, 211], "kinetic_energy_percent": {"Se": 59, "Ag": 33}}, {"branches": 6, "range_cm-1": [260, 302], "kinetic_energy_percent": {"Sc": 67, "Se": 32}}, {"branches": 6, "range_cm-1": [339, 382], "kinetic_energy_percent": {"Al": 81, "Se": 17}}], "zero_point_energy_meV_per_atom": 28.9, "vibrational_free_energy_meV_per_atom": {"50 K": 27, "100 K": 20, "200 K": -6, "298 K": -43, "600 K": -199, "1000 K": -464}, "vibrational_entropy_J_per_K_mol_atoms": {"50 K": 8.6, "100 K": 17.9, "200 K": 31.4, "298 K": 40.5, "600 K": 57.3, "1000 K": 69.9}, "isochoric_heat_capacity_J_per_K_mol_atoms": {"50 K": 10.2, "100 K": 16.7, "200 K": 21.8, "298 K": 23.4, "600 K": 24.5, "1000 K": 24.8}, "isochoric_specific_heat_at_298_K_J_per_g_K": 0.31, "mean_on_site_force_constant_N_per_m": {"Ag": 50, "Sc": 151, "Al": 166, "Se": 125}, "rms_displacement_along_one_axis_at_298_K_Å": {"Ag": 0.21, "Sc": 0.143, "Al": 0.134, "Se": 0.15}, "rms_displacement_along_one_axis_at_0_K_Å": {"Ag": 0.059, "Sc": 0.053, "Al": 0.056, "Se": 0.049}, "rms_displacement_by_axis_at_298_K_Å": {"Ag": {"a": 0.235, "b": 0.205, "c": 0.188}, "Sc": {"a": 0.134, "b": 0.144, "c": 0.152}, "Al": {"a": 0.134, "b": 0.135, "c": 0.135}, "Se": {"a": 0.158, "b": 0.146, "c": 0.147}}}, "ground_state": {"method": "r²SCAN+rVV10", "program": "dft", "energy_above_hull_meV_per_atom": 101, "magnetic_order": "none"}, "notes_on_the_results": {"notes": ["For the interpolation, each force constant, apart from the dipoles' part, which is summed by Ewald's method, is shared among its pair's periodic images, with weights that fall as the seventh power of their distance, and the shares are then adjusted to meet Born and Huang's conditions of rotational invariance and zero stress. That leaves the modes at the superlattice's own wavevectors as they were calculated.", "The zone's boundary is listed only where a wave doubles the cell. The softest mode there has 50% of its kinetic energy on Ag and 43% on Se, and moves the atoms mostly along a. Ag moves furthest.", "The dispersion's lines are in the reciprocal axes of the conventional cell, and run from Γ up to the wave that doubles the primitive cell. A point with * is interpolated, which is least sure for the lowest branches, and can make a real mode imaginary, or an imaginary one real. At ζ = 0 the longitudinal modes have their shift for that direction."]}, "run_times": {"this_property": ["r²SCAN+rVV10 single point (16 atoms, 64 k-points): 69 s on 4 vCPUs (Intel Xeon).", "r²SCAN+rVV10 single point, 118 runs: from 11 s (16 atoms, 64 k-points) to 1.8 min (32 atoms, 32 k-points) on 16 vCPUs, summing to 66 min.", "r²SCAN DFPT permittivity and Born charges with their ground state (16 atoms, 36 k-points, further k-points of its own for the field's response): 67 s on 16 vCPUs (Intel Xeon).", "phonopy, phonon spectrum and thermal properties from given force constants (16 atoms): 4 s on 4 vCPUs (Intel Xeon).", "phonopy, phonon spectrum and thermal properties from given force constants (16 atoms): 17 s on 1 vCPU (Intel Xeon).", "phonopy, phonon density of states from given force constants (16 atoms): 3 s on 1 vCPU (Intel Xeon).", "phonopy, phonon dispersion from given force constants (16 atoms): 1 s on 1 vCPU (Intel Xeon).", "Together these used 18 vCPU-hours."]}}